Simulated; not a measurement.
{"what": "The passage of one H atom through monolayer h-BN with a Stone–Wales defect.", "series": ["Non-metal atoms through monolayer h-BN with a Stone–Wales defect (the atom changes)", "H atoms through openings in monolayer h-BN (the opening changes)", "H atoms through sheets with a Stone–Wales defect (the sheet changes)"], "method": "Plane-wave PAW DFT in VASP 6.6.1, with Gaussian smearing of 0.01 eV, and a correction of the energy for the cell's dipole. Structures, and every value that names no other method, are from r²SCAN+rVV10 on Γ alone, at its own lattice constant. Structures, paths and vibrations are on quicker settings (450 eV, coarser grids and softer datasets), and the values under energies are single points at 500 eV. At each minimum and top the next lower total moment was tried too. So was the next higher, if the free guest and the empty sheet have that much, if moments were opposed, or if the gap for turning a spin was under 1.2 eV. Where a low-lying state had two or more unpaired electrons on separate atoms, one start with those opposed was tried as well. The values of HSE06+D3(BJ), rev-vdW-DF2, RPBE+D3(0) are single points at those structures, from r²SCAN+rVV10's lowest spin state and any of another total within 0.4 eV, and not their own minima or saddles. D3 is added by the library dftd3, with no three-body term. The periodic cell is neutral, with one guest, and the sheet free-standing, with no substrate or field. Spin is collinear, with no spin–orbit coupling. Energies are static, with no zero-point or thermal terms, except where they say so.", "search": "The learned potential PET-MAD-S 1.6 proposed the structures: it dropped the atom on up to ten spots of each face (or of one, where they're alike) and put it at 16 random places in the sheet, all within 2.5 Å of the defect's middle, and relaxed 3 ways through, of which 1 had its minima relaxed in DFT. The minima and tops given here were then relaxed in r²SCAN+rVV10, with every atom free and the cell fixed, by our own optimiser. A hop's images were roughly relaxed across it, each with a spring to its proposed place, and its saddle was then converged with no spring. A saddle's order was tested only in the guest's own vibrations. The atom was also dropped into the widest channel in r²SCAN+rVV10 itself, and straight over the potential's best landing if that lay within the sheet and no other drop had reached it. The potential disfavours an unbonded atom, so DFT also tried it in the widest straight channel, which promised no lower way. The path is the lowest over all those hops, which may be joined through copies by symmetry. Hops that looked far lower than the highest weren't climbed. No path was tried on which the atom stays behind in place of one of the sheet's, or carries one away, so a lower route may exist.", "lab_check": "This kind missed its only measured barrier: r²SCAN+rVV10 gives 4.2 eV for H through flat graphene, four times the 1.0 eV that one lab infers for it (Sun et al., arXiv:1912.09220), perhaps of another process. H's binding to graphene is within 3% of a value inferred from its lifetime on graphite, and Si's bond in graphene's vacancy within 4% of its imaged length. Six of seven observed sites or moments are right. The exception is H on h-BN, which is seen on B in a thin film, and here rests unbonded. Nothing is checked for the chalcogenides, or for a barrier at a defect.", "known_errors": "The search can miss a lower path or minimum. Two random cases that were searched again, harder and from another seed, gave the same within 1 meV, which is too few to say how often. The cell's size is still untested for atoms. The other functionals are at the main one's lattice constant, so part of their spread is strain. In graphene and h-BN, RPBE gains about 0.8 eV for each Å by which the sheet's bonds lengthen in all, which can be most of a low barrier, and rev-vdW-DF2 a third of that. ", "definitions": "A minimum counts if the guest has pulled none of the sheet's atoms from its place and lies within 3.3 Å of the defect's axis, or else only where no other was found. A landing is the lowest such one that an atom dropped from that side relaxed into, which can lie within the sheet, or any lower one on the paths at over 0.5 Å from the middle on that side, if the way from there has the same top. A barrier is the path's top over that landing, so it leaves out the energy to get away again afterwards. The binding energy is the free atom's and the empty sheet's, less that of the deepest minimum that counts, which needn't lie on the path. A height is over the sheet's middle plane, as that lies about the atom. ", "empty_sheet": {"cell": "B36N36", "lattice_constant_A": 2.498, "faces_are_alike": false, "widest_straight_channel_radius_to_the_nuclei_A": 1.51, "buckling_A": 1.7, "cell_moment_muB": 0, "gap_between_the_cells_levels_at_Γ_eV": {"r²SCAN+rVV10": 3.95, "HSE06+D3(BJ)": 4.72}, "about": "It was relaxed from the lowest form that an earlier search, in our DFT code, had found from starts near the plain cut. One whose atoms have hopped to other sites could be lower.", "largest_move_as_the_opening_relaxed_A": 0.92}, "free_atom_moment_muB": {"r²SCAN+rVV10": 1.0, "HSE06+D3(BJ)": 1.0, "rev-vdW-DF2": 1.0, "RPBE+D3(0)": 1.0}, "outcome": "In the atom's deepest minimum the rotated bond has turned back, so the defect is gone, which gains the sheet alone 7.1 eV in r²SCAN+rVV10. So no binding energy is given. In r²SCAN+rVV10 the top lies 0.3 eV over the free atom, so a landed atom leaves the sheet more easily than it passes, unless leaving has as high a barrier, which wasn't calculated.", "energies": {"barrier_from_above_eV": {"r²SCAN+rVV10": 1.41, "HSE06+D3(BJ)": 1.5, "rev-vdW-DF2": 1.41, "RPBE+D3(0)": 1.39}, "barrier_from_below_eV": {"r²SCAN+rVV10": 1.65, "HSE06+D3(BJ)": 1.71, "rev-vdW-DF2": 1.66, "RPBE+D3(0)": 1.66}, "top_over_the_free_atom_eV": {"r²SCAN+rVV10": 0.35, "HSE06+D3(BJ)": 0.52, "rev-vdW-DF2": 0.31, "RPBE+D3(0)": 0.4}, "top_over_half_a_molecule_of_H₂_eV": {"r²SCAN+rVV10": 2.68, "HSE06+D3(BJ)": 2.78, "rev-vdW-DF2": 2.73, "RPBE+D3(0)": 2.68}, "top_over_an_adatom_on_the_perfect_sheet_eV": {"r²SCAN+rVV10": 0.42, "HSE06+D3(BJ)": 0.55, "rev-vdW-DF2": 0.38, "RPBE+D3(0)": 0.45}}, "agreement": {"barrier_from_above": "The 4 functionals span 0.11 eV (8% of r²SCAN+rVV10's value), and agree on the sign.", "top_over_the_free_atom": "The 4 functionals span 0.21 eV (60% of r²SCAN+rVV10's value), and agree on the sign."}, "the_guest's_vibrations_per_cm": {"about": "Harmonic, and negative where imaginary. The sheet is held still, so the top's lowest, which is taken as the one along the path, can be real. Those under about 100, or 200 for H, are within the noise.", "at_the_landing_from_above": [1018, 1288, 1636], "at_the_top": [-853, 1703, 2851]}, "what_zero_point_energy_would_add_to_the_barrier_eV": 0.04, "rates": {"about": "Passages a second of an atom at the upper landing, by harmonic transition-state theory with no tunnelling: the prefactor times exp(−barrier/kT). The prefactor has only the guest's own vibrations and zero-point energy, with the sheet held still and soft or imaginary modes taken as at least 50 cm⁻¹, so it's rough, by a factor of ten or more. It leaves out getting away on the far side, and the atom's leaving, pairing or etching the sheet by easier ways.", "at_25_C": {"log10_of_the_prefactor_per_s": 12.1, "log10_of_the_rate_per_s": {"r²SCAN+rVV10": -11.7, "HSE06+D3(BJ)": -13.2, "rev-vdW-DF2": -11.7, "RPBE+D3(0)": -11.3}, "spread_in_decades": 1.9}, "at_400_C": {"log10_of_the_prefactor_per_s": 12.8, "log10_of_the_rate_per_s": {"r²SCAN+rVV10": 2.2, "HSE06+D3(BJ)": 1.6, "rev-vdW-DF2": 2.2, "RPBE+D3(0)": 2.4}, "spread_in_decades": 0.8}}, "landing_from_above": {"height_A": 1.19, "nearest_neighbours_A": {"B": [1.35, 1.4]}, "moment_in_the_guest's_paw_sphere_muB": 0.07, "guest_bader_charge_e": -0.47, "largest_move_of_a_sheet_atom_A": 0.55, "cell_moment_muB": {"r²SCAN+rVV10": 1.0, "HSE06+D3(BJ)": 1.0, "rev-vdW-DF2": 1.0, "RPBE+D3(0)": 1.0}, "gap_between_the_cells_levels_at_Γ_eV": {"r²SCAN+rVV10": 1.36, "HSE06+D3(BJ)": 2.01}}, "landing_from_below": {"height_A": -1.3, "nearest_neighbours_A": {"B": [1.31, 1.5]}, "moment_in_the_guest's_paw_sphere_muB": 0.07, "guest_bader_charge_e": -0.48, "largest_move_of_a_sheet_atom_A": 0.14, "cell_moment_muB": {"r²SCAN+rVV10": 1.0, "HSE06+D3(BJ)": 1.0, "rev-vdW-DF2": 1.0, "RPBE+D3(0)": 1.0}, "gap_between_the_cells_levels_at_Γ_eV": {"r²SCAN+rVV10": 1.45, "HSE06+D3(BJ)": 2.06}}, "deepest_minimum": {"height_A": 1.43, "nearest_neighbours_A": {"N": [1.13]}, "moment_in_the_guest's_paw_sphere_muB": 0.08, "guest_bader_charge_e": 0.2, "largest_move_of_a_sheet_atom_A": 1.04, "sheet_bonds_opened": ["B–B from 1.69 to 2.49 Å", "N–N from 1.45 to 2.54 Å"], "sheet_bonds_made": ["B–N from 2.47 to 1.52 Å", "B–N from 2.65 to 1.45 Å"], "cell_moment_muB": {"r²SCAN+rVV10": 1.0, "HSE06+D3(BJ)": 1.0, "rev-vdW-DF2": 1.0, "RPBE+D3(0)": 1.0}, "gap_between_the_cells_levels_at_Γ_eV": {"r²SCAN+rVV10": 1.14, "HSE06+D3(BJ)": 1.27}}, "top_of_the_path": {"height_A": -0.17, "nearest_neighbours_A": {"B": [1.21, 1.24]}, "moment_in_the_guest's_paw_sphere_muB": 0.01, "guest_bader_charge_e": -0.76, "largest_move_of_a_sheet_atom_A": 0.55, "cell_moment_muB": {"r²SCAN+rVV10": 1.0, "HSE06+D3(BJ)": 1.0, "rev-vdW-DF2": 1.0, "RPBE+D3(0)": 1.0}, "gap_between_the_cells_levels_at_Γ_eV": {"r²SCAN+rVV10": 1.66, "HSE06+D3(BJ)": 2.1}, "energy_of_deforming_the_sheet_alone_eV": 2.03}, "held_in_the_widest_channel": {"about": "In r²SCAN+rVV10 on the quicker settings, with the atom held at the height at which that is narrowest, and all else roughly relaxed on a spring. It needn't be a minimum or a saddle.", "over_the_free_atom_eV": 1.12}, "path": {"about": "From above to below, in r²SCAN+rVV10 on the quicker settings. Energies count from the landing from above, and the images' include the smearing's entropy. Images are only roughly relaxed, on springs, and can lie a few per cent over a saddle. Of two humps in a hop that mirror each other only one was climbed.", "steps": [{"minimum_eV": 0.0, "height_A": 1.19, "nearest_neighbours_A": {"B": [1.35, 1.4]}}, {"hop": "climbed", "top_eV": 1.4, "images_height_A": [1.19, 0.82, 0.31, -0.17, -0.88, -1.3], "images_eV": [0.0, 0.28, 1.02, 1.4, 0.12, -0.25], "images_cell_moment_muB": [1.0, 1.0, 1.0, 1.0, 1.0, 1.0]}, {"minimum_eV": -0.25, "height_A": -1.3, "nearest_neighbours_A": {"B": [1.31, 1.5]}}], "crosses_this_far_from_the_axis_A": 1.1}, "structures": {"about": "Cartesian positions in Å, from r²SCAN+rVV10, of the guest and then of 24 of the sheet's atoms about its way.", "cell": [[14.99, 0.0, 0.0], [-7.495, 12.982, 0.0], [0.0, 0.0, 14.0]], "empty": ["B -0.38 -0.44 -0.42", "N 0.29 0.62 0.12", "B -1.72 2.44 0.19", "N -0.36 1.89 0.39", "B 1.82 -3.98 -0.36", "B 0.43 -1.91 -0.62", "N 1.75 -2.51 -0.37", "B 1.76 0.65 0.35", "N 2.94 -0.26 0.14", "B 0.74 2.72 0.74", "N 1.97 1.98 0.81", "B 2.96 -1.72 -0.10", "N 4.25 -2.46 -0.06", "B 4.28 0.40 0.23", "B 3.22 2.63 0.69", "N -4.33 -0.40 -0.34", "N -3.21 -2.63 -0.65", "B -3.01 0.27 -0.34", "N -1.82 -0.55 -0.61", "N -2.97 1.72 -0.07", "B -0.67 -4.13 -0.66", "N 0.61 -4.77 -0.47", "B -1.95 -1.98 -0.77", "N -0.71 -2.73 -0.89"], "landing_from_above": ["H -0.05 -1.49 0.97", "B -0.45 -0.51 0.12", "N 0.29 0.61 0.45", "B -1.71 2.44 0.32", "N -0.34 1.90 0.53", "B 1.83 -3.98 -0.28", "B 0.41 -1.97 -0.26", "N 1.76 -2.52 -0.15", "B 1.77 0.66 0.55", "N 2.94 -0.27 0.34", "B 0.77 2.75 0.75", "N 2.00 2.03 0.84", "B 2.97 -1.73 0.09", "N 4.25 -2.46 0.06", "B 4.28 0.41 0.33", "B 3.24 2.67 0.63", "N -4.34 -0.41 -0.25", "N -3.22 -2.62 -0.76", "B -3.03 0.25 -0.12", "N -1.85 -0.60 -0.24", "N -2.97 1.70 0.11", "B -0.66 -4.10 -0.74", "N 0.62 -4.75 -0.51", "B -1.96 -1.97 -0.67", "N -0.71 -2.69 -0.81"], "landing_from_below": ["H 0.43 -0.90 -1.59", "B -0.41 -0.43 -0.43", "N 0.29 0.59 0.18", "B -1.72 2.43 0.20", "N -0.36 1.88 0.41", "B 1.83 -3.97 -0.34", "B 0.46 -1.92 -0.75", "N 1.77 -2.50 -0.40", "B 1.76 0.64 0.37", "N 2.94 -0.26 0.14", "B 0.75 2.71 0.74", "N 1.98 1.98 0.81", "B 2.97 -1.73 -0.11", "N 4.26 -2.46 -0.04", "B 4.28 0.41 0.22", "B 3.22 2.63 0.68", "N -4.33 -0.40 -0.36", "N -3.22 -2.64 -0.69", "B -3.02 0.27 -0.35", "N -1.84 -0.56 -0.64", "N -2.97 1.71 -0.07", "B -0.67 -4.11 -0.65", "N 0.61 -4.75 -0.45", "B -1.97 -1.98 -0.81", "N -0.73 -2.72 -0.94"], "deepest_minimum": ["H -0.62 1.80 1.66", "B -0.62 0.35 0.09", "N 0.62 -0.36 0.05", "B -1.88 2.53 0.08", "N -0.62 1.80 0.53", "B 1.87 -3.97 -0.04", "B 0.62 -1.80 0.00", "N 1.87 -2.52 -0.02", "B 1.88 0.36 0.07", "N 3.12 -0.36 0.03", "B 0.64 2.53 0.09", "N 1.87 1.80 0.05", "B 3.12 -1.80 0.00", "N 4.37 -2.52 -0.01", "B 4.37 0.36 0.00", "B 3.12 2.52 0.00", "N -4.37 -0.36 0.03", "N -3.12 -2.52 -0.02", "B -3.13 0.36 0.07", "N -1.87 -0.36 0.05", "N -3.12 1.80 0.05", "B -0.62 -3.97 -0.05", "N 0.62 -4.69 -0.05", "B -1.87 -1.80 0.00", "N -0.62 -2.52 -0.02"], "top_of_the_path": ["H 0.52 -0.97 -0.51", "B -0.48 -0.31 -0.37", "N 0.24 0.65 0.29", "B -1.73 2.46 0.30", "N -0.38 1.92 0.55", "B 1.85 -4.01 -0.43", "B 0.56 -2.03 -1.14", "N 1.82 -2.56 -0.55", "B 1.74 0.66 0.42", "N 2.91 -0.27 0.14", "B 0.75 2.74 0.83", "N 1.97 1.99 0.86", "B 2.97 -1.75 -0.16", "N 4.26 -2.47 -0.04", "B 4.26 0.40 0.23", "B 3.22 2.64 0.69", "N -4.33 -0.40 -0.33", "N -3.20 -2.63 -0.69", "B -3.04 0.27 -0.30", "N -1.84 -0.55 -0.61", "N -2.97 1.71 0.01", "B -0.66 -4.11 -0.73", "N 0.62 -4.77 -0.55", "B -1.94 -1.99 -0.85", "N -0.72 -2.73 -1.06"]}, "run_times": ["r²SCAN+rVV10 relaxations of the perfect sheet's unit in VASP, at eight lattice constants (2 atoms): 412 s on 8 vCPUs (AMD EPYC).", "r²SCAN+rVV10 relaxation in VASP, with any trials of other spin states, 10 runs (72 to 73 atoms): 257 to 6,006 s each on 16 vCPUs (AMD EPYC, Intel Xeon).", "a search for resting places and paths, by the learned potential PET-MAD-S 1.6 (73 atoms): 414 s on 8 vCPUs (AMD EPYC).", "r²SCAN+rVV10 relaxation of one image across its path, in VASP, 5 runs (73 atoms): 1,206 to 3,276 s each on 16 vCPUs (AMD EPYC, Intel Xeon).", "r²SCAN+rVV10 search for a saddle in VASP, with the guest's vibrations and any trials of other spin states there (73 atoms): 4,008 s on 16 vCPUs (AMD EPYC).", "single points in VASP, with any trials of other spin states, by r²SCAN+rVV10, rev-vdW-DF2, RPBE+D3(0), 5 runs (72 to 73 atoms): 386 to 1,664 s each on 16 vCPUs (AMD EPYC).", "single points in VASP, with any trials of other spin states, by r²SCAN+rVV10, HSE06+D3(BJ), 5 runs (72 to 73 atoms): 375 to 668 s each on 32 vCPUs (AMD EPYC, Intel Xeon).", "single points in VASP, with any trials of other spin states, by r²SCAN+rVV10 (72 atoms): 232 s on 16 vCPUs (AMD EPYC).", "the guest's vibrations by finite differences, in r²SCAN+rVV10, in VASP (73 atoms): 880 s on 16 vCPUs (Intel Xeon).", "single points in VASP, with any trials of other spin states, by r²SCAN+rVV10, rev-vdW-DF2, RPBE+D3(0), 2 runs (1 to 2 atoms): 171 to 366 s each on 8 vCPUs (AMD EPYC).", "single points in VASP, with any trials of other spin states, by r²SCAN+rVV10, HSE06+D3(BJ), 2 runs (1 to 2 atoms): 130 to 234 s each on 8 vCPUs (AMD EPYC).", "single points in VASP, with any trials of other spin states, by r²SCAN+rVV10 (1 atoms): 94 s on 8 vCPUs (AMD EPYC).", "r²SCAN+rVV10 relaxation in VASP, with any trials of other spin states (2 atoms): 126 s on 8 vCPUs (AMD EPYC)."]}